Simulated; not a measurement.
{"formula": "SrSeO4", "space_group": "P2_1/c", "property": "orbital make-up of the electronic states", "method": {"name": "r²SCAN, with Löwdin's projections of the states", "program": "our DFT code", "known_error": "In our tests on 61 crystals, our DFT code and VASP agreed within 0.05 eV on a centre and 1 point on a share nine times in ten, but another choice of orbitals often changes a share by 10 to 60% of itself, and typically moves a centre by 0.1 eV, or by 0.3 for an early metal's d and 0.7 for a metal's p."}, "notes": ["Our DFT code projects the states on free atoms' orbitals, made orthogonal by Löwdin's method, and our own script averages over energy, so counts and shares are approximate.", "A shell's centre is the mean energy of the middle 80% of its filled states, over all its element's atoms, and its marks are the means around their 10% and 90% points. Its count includes its share of the bonds, so a formally empty shell has one too.", "What a shell has below the lowest energy that is counted, as in the 2s bands of N, O and F, is left out, so its count can be short.", "Energies are from the valence-band top, and states are counted down to −12 eV. A shell may have gaps between its marks, so its centre is a mean and needn't be a level. Weight in a distant band can pull a mark far out, and the centre too.", "The shares of the highest filled and the lowest empty state are means over any states that are degenerate with them. Those within 0.3 eV can differ, since a flatter band nearby can outweigh that state.", "The empty d shell of Sr is projected on for the shares, and not for the counts.", "The d shell of Sr is wide enough to take in part of the neighbours' states, so its weight in the filled states can be too high.", "These states are calculated without spin–orbit coupling, which would split Se 4p.", "The remaining notes are on the crystal's structure and ground state.", "The gap in r²SCAN is typically 20 to 30% too narrow, by our tests."], "caution": "Some of these results are doubtful; see the notes after them.", "values": {"filled_shells": {"Se 4p": {"electrons_per_atom": 1.4, "centre_eV": -5.02, "lower_mark_eV": -5.4, "upper_mark_eV": -3.9}, "O 2p": {"electrons_per_atom": 4.9, "centre_eV": -1.91, "lower_mark_eV": -5.4, "upper_mark_eV": -0.3}}, "shares_within_0.3_eV_of_the_valence_band_top_percent": {"O 2p": 98, "Sr 4d": 1, "the rest": 1}, "shares_within_0.3_eV_of_the_conduction_band_bottom_percent": {"O 2p": 31, "Sr 4d": 1, "the rest": 68}, "shares_of_the_highest_filled_state_percent": {"O 2p": 99, "the rest": 1}, "shares_of_the_lowest_empty_state_percent": {"O 2p": 28, "Sr 4d": 1, "the rest": 72}}, "structure": {"cell": {"a": 6.87, "b": 7.355, "c": 8.665, "beta": 127.01}, "sites": [["Sr", "4e", 0.1789, 0.1568, 0.2796], ["Se", "4e", 0.3085, 0.6649, 0.1935], ["O", "4e", 0.1164, 0.6622, 0.6147], ["O", "4e", 0.1913, 0.5047, 0.2469], ["O", "4e", 0.3288, 0.6098, 0.0194], ["O", "4e", 0.4109, 0.2152, 0.1241]], "relaxed_in": "r²SCAN", "starting_structure": "a measured one from the Crystallography Open Database"}, "ground_state": {"method": "r²SCAN", "program": "our DFT code", "energy_above_hull_meV_per_atom": 0, "magnetic_order": "none"}, "notes_on_the_results": {"notes": ["The rest of the states lies in shells that aren't named, such as most elements' outer s, or in no orbital, as between the atoms. At the conduction-band bottom it is so large that the named shells are a poor description. Most metals' empty p shells aren't projected on, so their neighbours' counts and shares take in part of that weight."]}, "run_times": {"this_property": ["Our DFT code, r²SCAN single point with density of states, 2 runs (24 atoms, 4×4×4 k-mesh, 576-point k-mesh for the density of states): 45 to 52 s each on 16 vCPUs (AMD EPYC).", "Of these, the runs added for the analysis of the shells used 14 vCPU-minutes.", "Of these, the runs added for the analysis of the band edges used 12 vCPU-minutes."]}}